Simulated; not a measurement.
{"formula": "NaCrSnF6", "space_group": "P-31c", "property": "band gap", "method": {"name": "HSE06, without phonons or spin–orbit coupling, but for the values that name the coupling", "program": "dft", "known_error": "In our tests on 44 magnetic insulators of 3d metals, HSE06 missed the measured gap, mostly an edge of absorption, by 0.7 eV on average, and was usually too wide."}, "notes": ["The least direct gap is taken within one spin.", "HSE06's band edges were sought on its k-mesh, at points where the ground state's bands lie at or near their edges, and where its own levels pointed to a narrower gap. So a place that symmetry doesn't fix is usually taken from those bands, and is only rough.", "Excitations within a partly filled d shell can absorb light far below this gap.", "That is with the moments along c, and is only an estimate, since a magnet's band edges may be other states in the two methods.", "Coordinates of k are in the reciprocal axes of the conventional cell.", "The remaining notes are on the crystal's structure and ground state.", "r²SCAN+U can choose the wrong magnetic order, or give one to a crystal that really has none."], "caution": "The crystal's structure or ground state is in some doubt; see the notes after the results.", "structure": {"cell": {"a": 5.531, "c": 9.787}, "sites": [["Na", "2c", "1/3", "2/3", 0.25], ["Cr", "2d", "2/3", "1/3", 0.25], ["Sn", "2b", 0, 0, 0], ["F", "12i", 0.046, 0.3807, 0.6393]], "relaxed_in": "r²SCAN+U (U = 1 eV on Cr)", "starting_structure": "a calculated one from the Alexandria database"}, "values": {"band_gap_eV": 4.41, "gap_type": "indirect", "valence_top_at": "near k = (0.65, −0.32, 0.29)", "conduction_bottom_at": "M", "least_direct_gap_eV": 4.55, "least_direct_gap_at": "M", "band_gap_with_spin_orbit_eV": 4.4, "sizes_of_the_largest_moments_within_atomic_spheres_μB": {"Cr": 2.44}}, "ground_state": {"method": "r²SCAN+U", "program": "dft", "energy_above_hull_meV_per_atom": 40, "band_gap_eV": 3.17, "band_gap_with_spin_orbit_eV": 3.16, "magnetic_order": "ferromagnetic", "kind_of_order_is_decided_in_this_method": false}, "notes_on_the_results": {"notes": ["Both edges belong to the majority spin.", "The gap with spin–orbit coupling is HSE06's, less the 0.01 eV that the coupling takes from the gap in r²SCAN+U on this structure.", "The remaining notes are on the crystal's structure and ground state.", "The magnetic order is undecided, since the lowest states are too close to rank with confidence.", "The gap depends on the order: in r²SCAN+U and on the same k-points, another state, with opposed spins and no net moment, has a gap that is 0.34 eV wider."]}, "run_times": {"this_property": ["HSE06 single point with band energies (18 atoms, 32 k-points, bands at 2 k-points, spin-polarised): 60 s on 16 vCPUs (Intel Xeon)."]}}